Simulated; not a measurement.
{"formula": "NiP2TeO8", "space_group": "P2_1/m", "property": "relaxed structure and formation energy", "method": {"name": "r²SCAN+U (U = 2.4 eV on Ni)", "program": "dft", "known_error": "On oxides and halides with a U in our tests, it missed measured formation enthalpies by 0.03 eV per atom and volumes by 1% on average. Its competing phases and elements may have used any of our builds. Put on one zero, their energies agreed within 0.13 meV per atom in nine of ten, but about one magnetic run in fifty ended in another state."}, "notes": ["A learned potential took the relaxation's first steps, and DFT finished it. No distortion of lower symmetry was looked for, except any that an order of spins or orbitals brings, so the crystal may be unstable against one.", "The values with spin–orbit coupling rest on a further run, with no atom moved and the spins started along c. All the others leave it out.", "The hull is built from a list of measured and predicted phases of these elements, in the same method. Most of those were relaxed by a learned potential and then loosely by DFT, which in a few left the potential's cell as it was.", "The energies of the metals with a U, and of O₂, F₂ and Cl₂, each have a shift that is fitted to measured formation enthalpies.", "A label such as P1 counts that element's sites, in the structure's order.", "Its gap is called direct or indirect in the zone of the magnetic cell, which is twice as large as the crystal's primitive cell and folds its bands.", "In our tests on oxides of divalent Mn or Ni, the gap in r²SCAN with a U was mostly too narrow, by up to 1.8 eV.", "r²SCAN+U can choose the wrong magnetic order, or give one to a crystal that really has none."], "caution": "Some of these results are doubtful; see the notes after them.", "values": {"formation_energy_eV_per_atom": -1.919, "energy_above_hull_meV_per_atom": 48, "band_gap_eV": 3.83, "gap_is_direct": false, "least_direct_gap_eV": 3.87, "density_g_per_cm3": 4.3, "volume_Å3_per_atom": 12.11, "magnetic_order": "antiferromagnetic", "kind_of_order_is_decided_in_this_method": true, "net_moment_μB_per_formula_unit": 0.0, "formation_energy_with_spin_orbit_eV_per_atom": -1.913, "band_gap_with_spin_orbit_eV": 3.82, "dimensions_of_bonding": 3, "is_polar": false, "nearest_neighbours_Å": {"P–O": 1.49, "Te–O": 1.9, "Ni–O": 1.93}, "neighbours": {"Ni": "6 O at 1.93 to 2.25 Å", "P1 and P2": "4 O at 1.49 to 1.60 Å", "Te": "6 O (4 at 1.90 to 2.12 and 2 at 2.42 Å)", "O1 and O3": "1 P at 1.53 to 1.60 Å and 1 Te at 1.90 to 2.11 Å (P–O–Te 134 to 136°)", "O2 and O4": "1 P at 1.49 to 1.51 Å and 1 Ni at 1.93 to 1.99 Å (P–O–Ni 123 to 146°)", "O5": "1 P at 1.55 Å, 1 Te at 2.12 Å and 1 Ni at 2.25 Å", "O6": "1 P at 1.55 Å, 1 Ni at 2.19 Å and 1 Te at 2.42 Å"}, "lowest_mixture_of_other_formulas": [{"formula": "P2Te2O9", "space_group": "Cc", "share_of_atoms": 0.542, "formation_energy_eV_per_atom": -1.856, "structure_is_from": "the Materials Project"}, {"formula": "Ni2P2O7", "space_group": "P2_1/c", "share_of_atoms": 0.458, "formation_energy_eV_per_atom": -2.1, "structure_is_from": "the Materials Project"}], "energy_above_that_mixture_meV_per_atom": 48}, "structure": {"cell": {"a": 4.78, "b": 6.36, "c": 9.7, "beta": 99.82}, "sites": [["Ni", "2e", 0.155, 0.25, 0.2175], ["P", "2e", 0.7419, 0.25, 0.4068], ["P", "2e", 0.8329, 0.25, 0.8921], ["Te", "2e", 0.2864, 0.25, 0.6808], ["O", "2e", 0.1446, 0.25, 0.8519], ["O", "2e", 0.4232, 0.25, 0.3981], ["O", "2e", 0.8715, 0.25, 0.5628], ["O", "2e", 0.8782, 0.25, 0.0478], ["O", "4f", 0.1449, 0.5661, 0.6731], ["O", "4f", 0.3308, 0.5575, 0.1779]], "relaxed_in": "r²SCAN+U (U = 2.4 eV on Ni)", "before_relaxation": {"source": "a calculated one from the Materials Project", "space_group": "P2_1/m", "cell": {"a": 4.797, "b": 6.537, "c": 9.865, "beta": 95.89}, "sites": [["Ni", "2e", 0.0695, 0.25, 0.2338], ["P", "2e", 0.6563, 0.25, 0.4096], ["P", "2e", 0.8932, 0.25, 0.9023], ["Te", "2e", 0.4271, 0.25, 0.7013], ["O", "2e", 0.205, 0.25, 0.8752], ["O", "2e", 0.3361, 0.25, 0.3988], ["O", "2e", 0.7611, 0.25, 0.5642], ["O", "2e", 0.8639, 0.25, 0.0521], ["O", "4f", 0.2186, 0.566, 0.6663], ["O", "4f", 0.2761, 0.5669, 0.1771]]}}, "notes_on_the_results": {"notes": ["The crystal's relaxation moved far from the starting structure.", "Through its 6 O, Ni shares an edge with 1 P, and corners with 4 P and 4 Te. Through its 4 O, P1 shares an edge with 1 Ni, and corners with 1 Ni and 3 Te. Through its 4 O, P2 shares an edge with 1 Te, and corners with 3 Ni and 1 Te. Through its 6 O, Te shares an edge with 1 P, and corners with 4 Ni and 4 P.", "The formation energy is relative to Ni's fitted energy, black P (measured enthalpies usually start from red P or else from white P, which lies higher), trigonal Te and O₂'s fitted energy.", "No other structure of this formula was found to lie lower.", "Occupations of the d shells' natural orbitals, out of 1 for each spin, with U = 2.4 eV on Ni: Ni, majority 1.00 × 4, 0.99 and minority 1.00 × 3, 0.13, 0.07."]}, "run_times": {"relaxation_and_ground_state": ["The learned potential PET-OMat, first guess at the structure, which DFT may not use (24 atoms): 13 s on 4 vCPUs (AMD EPYC).", "r²SCAN+U single point, 8 runs (24 atoms): from 13 s (30 k-points, light settings) to 29 s (30 k-points, spin-polarised, light settings) on 4 vCPUs (AMD EPYC), summing to 3.0 min.", "r²SCAN+U single point, 12 runs (spin-polarised): from 7 s (48 atoms, 18 k-points, light settings) to 75 s (48 atoms, 72 k-points) on 16 vCPUs (AMD EPYC), summing to 3.6 min.", "r²SCAN+U relaxation (24 atoms, 30 k-points, spin-polarised, 14 steps): 27 s on 16 vCPUs (AMD EPYC).", "r²SCAN+U single point with band energies, 4 runs (48 atoms, spin-polarised): from 30 s (12 k-points, bands at 14 k-points) to 2.8 min (72 k-points, bands at 105 k-points) on 16 vCPUs, summing to 7.7 min.", "r²SCAN+U+SOC single point with band energies (48 atoms, 12 k-points, bands at 14 k-points): 71 s on 16 vCPUs (AMD EPYC).", "Together these used 3.7 vCPU-hours."]}}